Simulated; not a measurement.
{"material": "amorphous Dy₀.₆Hf₀.₄O₁.₄₆N₀.₁₆ on GaN", "family": "amorphous insulators on GaN and silicon carbide", "design": {"channel": "GaN", "host": "Dy", "guest": "Hf", "share": 0.4, "nitrogen": 0.1}, "what": "one cell of amorphous Dy₀.₆Hf₀.₄O₁.₄₆N₀.₁₆", "formula": "Dy22Hf15N6O54", "method": "Quenched from the melt with the learned potential PET-MAD, which also gave the vibrations, and relaxed with its cell in r²SCAN (our DFT code). The gap with vibrations is from one snapshot, so its difference from the gap at rest is noisy. A gap is at Γ. It passes over one filled level for every 20 anions, and up to as many empty ones that are spread over fewer than ten atoms. The optical permittivity is from r²SCAN in VASP.", "check_against_measurements": {"summary": "Barriers for holes were compared with 18 photoemission values from three groups, mostly of simple oxides on GaN. A change of insulator within one group's values was 0.63 eV off, against 1.03 eV for predicting no change, but among the metal oxides alone it was hardly better than predicting no change. Barriers for electrons failed the same check (1.6 eV off, no better than no change), and oxynitrides, the interface's own dipole and the other properties are unchecked.", "properties": {"barrier for holes": {"bar": "missed, with an error in a change of 0.63 eV, where 0.5 was allowed and predicting no change gives 1.03", "least_change_taken_as_resolved": "0.65 eV"}}, "failed": {"barrier for electrons": "an error in a change of 1.63 eV, against a bar of 0.50 and 1.60 for predicting no change"}}, "known_limit": "Against 12 measured cases on GaN and SiC, ten of this method's conduction edges were within about 0.8 eV, as often high as low. MgO's was about 3 eV too low, and that of an oxide of Al and Ti 1.5 eV too high. So a change in the barrier for electrons between insulators was no better than predicting none. Where our DFT code holds a lanthanide's 4f shell in the core, it uses pslibrary's PAW files with an added f projector. That projector was set by agreement with VASP, so a repeat in VASP isn't wholly independent.", "caveats": ["The learned potential treated Dy as Y. DFT has Dy with its 4f shell in the core, so the edges leave out any 4f levels.", "By our own rule, a cell is partly crystallised if its cations' strongest Bragg peak is over half a perfect crystal's. Glassy ones have 0.15 to 0.4 of it, and some lie between.", "The hybrid's gaps of these glasses can miss those of real films by about 2 eV either way. Silica's is 9.9 eV against a measured 8.9 (Afanas'ev and Stesmans, 2000), and MgO's barriers on GaN are 2.3 eV for holes and 0.1 for electrons, against a measured 1.2 and 2.8 (Supardan and colleagues, 2019)."], "quench_ps": 13.8, "partly_crystallised": false, "density_g_cm3": 8.627, "optical_permittivity_zz": 4.214, "gap_ev": {"r2scan": 3.67, "hse06": 4.521, "dielectric_dependent_pbe0": 5.15, "dielectric_dependent_pbe0_with_vibrations": 5.214}, "cations": {"Dy": {"anions_around": 6.409, "median_bond_angstrom": 2.304}, "Hf": {"anions_around": 5.733, "median_bond_angstrom": 2.097}}, "largest_force_left_ev_angstrom": 0.025, "structure_from_learned_potential": {"lattice_angstrom": [[11.122, 0.0, 0.0], [0.0, 11.122, 0.0], [0.0, 0.0, 11.122]], "sites_fractional": [["Dy", 0.4288, 0.9108, 0.0701], ["O", 0.9248, 0.0362, 0.6918], ["N", 0.0953, 0.8548, 0.5531], ["Hf", 0.7024, 0.7537, 0.1728], ["Dy", 0.5994, 0.9016, 0.8176], ["Hf", 0.0576, 0.2706, 0.9766], ["Hf", 0.5673, 0.4354, 0.2305], ["Dy", 0.1237, 0.4287, 0.4036], ["O", 0.0692, 0.7661, 0.2496], ["O", 0.1262, 0.6507, 0.0319], ["O", 0.342, 0.0522, 0.6609], ["Dy", 0.8699, 0.8701, 0.9638], ["O", 0.9342, 0.2233, 0.1114], ["O", 0.0287, 0.6317, 0.4479], ["O", 0.7985, 0.8243, 0.7808], ["Hf", 0.1451, 0.9075, 0.168], ["Dy", 0.6254, 0.1475, 0.0257], ["O", 0.3388, 0.5674, 0.9014], ["Dy", 0.2494, 0.757, 0.8994], ["Hf", 0.9841, 0.8186, 0.4076], ["O", 0.6418, 0.675, 0.5145], ["O", 0.9421, 0.4832, 0.2963], ["O", 0.3729, 0.2999, 0.8085], ["O", 0.4642, 0.5245, 0.3639], ["Hf", 0.691, 0.2693, 0.4486], ["Dy", 0.2576, 0.4799, 0.06], ["O", 0.5973, 0.4805, 0.8718], ["O", 0.3081, 0.8921, 0.2535], ["Hf", 0.8523, 0.3482, 0.218], ["Dy", 0.8925, 0.065, 0.231], ["Dy", 0.7406, 0.6462, 0.6951], ["O", 0.6943, 0.3381, 0.1168], ["Hf", 0.56, 0.0458, 0.2988], ["O", 0.9017, 0.2835, 0.8464], ["Dy", 0.0109, 0.5911, 0.8856], ["Dy", 0.7676, 0.4116, 0.9433], ["O", 0.8195, 0.7484, 0.3217], ["Dy", 0.3094, 0.1073, 0.8443], ["O", 0.1284, 0.423, 0.8958], ["N", 0.8515, 0.2247, 0.3541], ["Dy", 0.3466, 0.2389, 0.2243], ["O", 0.9357, 0.4665, 0.0584], ["O", 0.6527, 0.0787, 0.4542], ["O", 0.4157, 0.058, 0.4183], ["O", 0.0345, 0.7962, 0.8393], ["Hf", 0.0135, 0.6063, 0.1728], ["Dy", 0.4615, 0.694, 0.6093], ["O", 0.8632, 0.7659, 0.5616], ["O", 0.4878, 0.0503, 0.9238], ["N", 0.5332, 0.2791, 0.3412], ["O", 0.0955, 0.9963, 0.3246], ["O", 0.7634, 0.0385, 0.9221], ["Hf", 0.9618, 0.862, 0.6862], ["O", 0.4634, 0.0966, 0.1536], ["Hf", 0.4117, 0.3969, 0.4774], ["Dy", 0.2609, 0.9413, 0.448], ["O", 0.1969, 0.2838, 0.0959], ["N", 0.6065, 0.6071, 0.1611], ["O", 0.8708, 0.7112, 0.081], ["O", 0.5764, 0.7041, 0.7693], ["N", 0.2603, 0.5055, 0.5298], ["O", 0.9871, 0.9596, 0.094], ["O", 0.7053, 0.0624, 0.1843], ["O", 0.8456, 0.5341, 0.8161], ["O", 0.2793, 0.305, 0.3919], ["Dy", 0.815, 0.5785, 0.427], ["O", 0.6633, 0.2582, 0.8556], ["Dy", 0.2637, 0.4759, 0.7441], ["Dy", 0.423, 0.7123, 0.2862], ["O", 0.72, 0.4266, 0.3433], ["Dy", 0.9503, 0.1374, 0.5121], ["N", 0.5784, 0.8597, 0.2838], ["Dy", 0.9356, 0.396, 0.6763], ["O", 0.2785, 0.6936, 0.7097], ["O", 0.3776, 0.7102, 0.0977], ["O", 0.6501, 0.8254, 0.012], ["Hf", 0.7915, 0.1421, 0.7733], ["O", 0.4636, 0.4829, 0.6489], ["O", 0.321, 0.7539, 0.4668], ["Hf", 0.1724, 0.6662, 0.5622], ["O", 0.1656, 0.5203, 0.228], ["O", 0.8054, 0.2337, 0.6083], ["O", 0.4245, 0.392, 0.1278], ["O", 0.5377, 0.2687, 0.5875], ["O", 0.0744, 0.5597, 0.6969], ["O", 0.1261, 0.1489, 0.8772], ["Dy", 0.6976, 0.8595, 0.4662], ["O", 0.7898, 0.4788, 0.5865], ["O", 0.8746, 0.9655, 0.416], ["Dy", 0.5166, 0.6438, 0.9578], ["O", 0.2395, 0.9352, 0.0118], ["O", 0.0435, 0.3059, 0.5412], ["Hf", 0.5027, 0.0706, 0.5842], ["O", 0.4274, 0.824, 0.8914], ["O", 0.6403, 0.0671, 0.7075], ["Hf", 0.5321, 0.3536, 0.7598], ["O", 0.5363, 0.8895, 0.5953]]}, "structure_after_r2scan": {"lattice_angstrom": [[11.109, 0.05, 0.082], [0.05, 11.1, 0.087], [0.082, 0.087, 11.241]], "sites_fractional": [["Dy", 0.434, 0.9037, 0.075], ["O", 0.925, 0.0379, 0.6882], ["N", 0.0919, 0.8532, 0.547], ["Hf", 0.7001, 0.7504, 0.173], ["Dy", 0.6008, 0.904, 0.8201], ["Hf", 0.059, 0.2787, 0.98], ["Hf", 0.5667, 0.4267, 0.2268], ["Dy", 0.1201, 0.4332, 0.4034], ["O", 0.06, 0.7728, 0.2544], ["O", 0.1253, 0.6592, 0.0337], ["O", 0.352, 0.0585, 0.6824], ["Dy", 0.8696, 0.8714, 0.9629], ["O", 0.9336, 0.2256, 0.11], ["O", 0.0257, 0.6224, 0.4582], ["O", 0.7994, 0.8257, 0.7818], ["Hf", 0.1439, 0.9111, 0.1634], ["Dy", 0.628, 0.1455, 0.026], ["O", 0.341, 0.5724, 0.9024], ["Dy", 0.2514, 0.7612, 0.8996], ["Hf", 0.9743, 0.8048, 0.4142], ["O", 0.6382, 0.6726, 0.5162], ["O", 0.9368, 0.4877, 0.2941], ["O", 0.3811, 0.3039, 0.8143], ["O", 0.4651, 0.5135, 0.3611], ["Hf", 0.6887, 0.2579, 0.4432], ["Dy", 0.2594, 0.4883, 0.0643], ["O", 0.601, 0.4815, 0.863], ["O", 0.3052, 0.8757, 0.2495], ["Hf", 0.8528, 0.3505, 0.2156], ["Dy", 0.8942, 0.0637, 0.2282], ["Dy", 0.7417, 0.6497, 0.6968], ["O", 0.6973, 0.3376, 0.1145], ["Hf", 0.5566, 0.0547, 0.2976], ["O", 0.9029, 0.2865, 0.8424], ["Dy", 0.0125, 0.5943, 0.8877], ["Dy", 0.7687, 0.4112, 0.94], ["O", 0.8127, 0.7425, 0.3252], ["Dy", 0.3169, 0.1116, 0.8593], ["O", 0.1335, 0.4306, 0.9015], ["N", 0.8533, 0.2232, 0.3501], ["Dy", 0.3377, 0.2361, 0.2223], ["O", 0.938, 0.4683, 0.0571], ["O", 0.6537, 0.0699, 0.4545], ["O", 0.4131, 0.0495, 0.425], ["O", 0.0346, 0.8006, 0.8374], ["Hf", 0.0114, 0.6127, 0.1725], ["Dy", 0.4619, 0.6991, 0.6146], ["O", 0.8569, 0.7697, 0.5641], ["O", 0.4946, 0.0466, 0.9314], ["N", 0.5425, 0.2543, 0.3235], ["O", 0.1149, 0.0232, 0.2991], ["O", 0.7634, 0.0391, 0.918], ["Hf", 0.9596, 0.864, 0.6858], ["O", 0.4545, 0.0907, 0.1542], ["Hf", 0.4035, 0.4001, 0.4824], ["Dy", 0.2573, 0.9349, 0.4286], ["O", 0.1935, 0.2924, 0.099], ["N", 0.6124, 0.5994, 0.1591], ["O", 0.871, 0.7137, 0.0828], ["O", 0.5761, 0.7069, 0.7709], ["N", 0.2571, 0.502, 0.5336], ["O", 0.986, 0.9578, 0.089], ["O", 0.7051, 0.0564, 0.1827], ["O", 0.8483, 0.54, 0.8187], ["O", 0.2811, 0.3114, 0.3888], ["Dy", 0.799, 0.5704, 0.4268], ["O", 0.6648, 0.2592, 0.8556], ["Dy", 0.268, 0.4782, 0.7513], ["Dy", 0.4227, 0.704, 0.2872], ["O", 0.7138, 0.4186, 0.3457], ["Dy", 0.9511, 0.139, 0.5078], ["N", 0.5738, 0.854, 0.2818], ["Dy", 0.9409, 0.4001, 0.6759], ["O", 0.2765, 0.6933, 0.711], ["O", 0.3799, 0.7001, 0.0987], ["O", 0.6483, 0.8229, 0.0127], ["Hf", 0.7902, 0.1451, 0.7691], ["O", 0.4611, 0.4859, 0.6503], ["O", 0.3215, 0.7485, 0.4674], ["Hf", 0.1724, 0.665, 0.566], ["O", 0.1645, 0.5292, 0.2308], ["O", 0.8039, 0.2338, 0.6037], ["O", 0.4213, 0.3901, 0.1304], ["O", 0.5342, 0.2707, 0.5798], ["O", 0.0771, 0.5587, 0.7015], ["O", 0.1314, 0.157, 0.8861], ["Dy", 0.6919, 0.8585, 0.4591], ["O", 0.7921, 0.4832, 0.594], ["O", 0.8821, 0.9635, 0.4069], ["Dy", 0.5193, 0.6422, 0.957], ["O", 0.2459, 0.9385, 0.0124], ["O", 0.0418, 0.3065, 0.5379], ["Hf", 0.5001, 0.0677, 0.5871], ["O", 0.4297, 0.8235, 0.8948], ["O", 0.6381, 0.0721, 0.7081], ["Hf", 0.5369, 0.3552, 0.7543], ["O", 0.5395, 0.8891, 0.5999]]}, "run_times": ["r²SCAN and HSE06 on the channel's crystal in our DFT code (4 atoms): 11 s on 16 vCPUs (Intel Xeon).", "melt, quench and vibrations of the glass with PET-MAD, 6 runs (97 atoms): 1,806 to 2,161 s each on 4 vCPUs (AMD EPYC).", "r²SCAN relaxation of the glass in our DFT code, 6 runs (97 atoms): 147 to 404 s each on 16 vCPUs (AMD EPYC, Intel Xeon).", "levels of the glass in our DFT code, once with HSE06 and twice with dielectric-dependent PBE0, 6 runs (97 atoms): 408 to 1,083 s each on 16 vCPUs (AMD EPYC, Intel Xeon).", "melt and quench of the insulator on the channel with PET-MAD, 10 runs (281 atoms): 650 to 1,600 s each on 16 vCPUs (AMD EPYC, Intel Xeon).", "r²SCAN relaxation of the stack in our DFT code, 10 runs (371 atoms): 415 to 814 s each on 16 vCPUs (AMD EPYC, Intel Xeon)."]}